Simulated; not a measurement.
{"formula": "NaDySe2", "space_group": "R-3m", "property": "point defect", "of": {"defect": "Ce on Na's site"}, "method": {"name": "r²SCAN+rVV10 supercell at one k-point, searched from several starting structures in PBEsol, corrected for its size, and set against HSE06's band edges", "program": "VASP 6.6.1, with our DFT code for the band edges and the permittivity, and pydefect 0.10.1 for the correction", "known_error": "Levels of a 4f shell weren't checked against measurement, but in r²SCAN Eu's lay 1.1 and 2.9 eV nearer the valence band, in two crystals, than an empirical model of spectra puts them; formation energies were 0.5 eV off for Schottky and Frenkel pairs, nearly all in halides, and a like calculation of neutral oxygen vacancies was 0.8 eV off."}, "notes": ["Charges from +3 to −3 were calculated, in a supercell of 48 atoms whose images lie 11.0 Å apart. There, at one mean-value k-point, away from Γ, VASP relaxed 24 defect structures with PBEsol, and then, with r²SCAN+rVV10, the best at each charge that the defect held. A relaxation stops, often at its first step in the second functional, once it is predicted to gain under 4 meV more in the first or 8 meV in the second, and that gain is counted. One that runs out of steps may have up to 50 meV left. The size correction (after Kumagai and Oba) uses a static permittivity of 8.8 to 15.2 by axis.", "Each charge's spin was chosen at a k-point that splits degenerate levels, and in PBEsol unless another came close there, so a higher one may be the true one. Only the nearest neighbours are listed, so longer bonds may be left out.", "The remaining notes are on the crystal's structure and ground state.", "Dy is calculated as trivalent, with its 4f electrons held in the core, so their moment and levels are left out. Its PAW file is pslibrary's, regenerated with an added f projector that was set by agreement with VASP.", "The gap in r²SCAN+rVV10 is usually too narrow, but the 4f levels that are left out, above all Pr's and Tb's, can really lie inside a wide gap, and make the real one narrower still."], "caution": "Some of these results are doubtful; see the notes after them.", "values": {"stable_charges": null, "transition_levels": null, "formation_energy_with_fermi_level_at_valence_band_top_eV": null, "formation_energy_with_fermi_level_in_mid_gap_eV": null}, "structure": {"cell": {"a": 4.103, "c": 20.584}, "sites": [["Na", "3a", 0, 0, 0], ["Dy", "3b", 0, 0, 0.5], ["Se", "6c", 0, 0, 0.2442]], "relaxed_in": "r²SCAN+rVV10", "starting_structure": "a calculated one from the Materials Project"}, "ground_state": {"method": "r²SCAN+rVV10", "program": "our DFT code", "energy_above_hull_meV_per_atom": 0, "magnetic_order_without_4f_moments": "none"}, "notes_on_the_results": {"notes": ["The band edges are HSE06's, by our DFT code, 2.6 eV apart. Aligned by the mean electrostatic potential, HSE06's valence-band top lies 0.27 eV below r²SCAN+rVV10's, and its conduction-band bottom 0.16 eV above r²SCAN+rVV10's, whose gap is 2.19 eV with the supercell's settings. The 4f electrons of Dy are held in the core, so any band edge, level or trapping that they would bring is left out. Unless it is said below, a deep level stays put while those edges move, so its depth changes by that edge's shift.", "The defect's levels aren't settled, since at a charge of −2 a run didn't finish or didn't settle.", "The study goes on without counting those runs of the defect, so none of the numbers below is settled. That leaves no calculated state at a charge of −2, though one there may be stable. It may lie far lower, so any formation energy below may be far too high, and any charge beyond those that were calculated is a guess. As the Fermi level rises through the gap, the defect's charge goes from +2 to +1, then 0. (+2/+1) lies 2.12 eV above the valence-band top and 0.49 eV below the conduction-band bottom. (+1/0) isn't settled: at a charge of 0, a further electron may well be held like the one before it, but this method can't show by how much. It isn't known whether the defect can turn negative.", "At a charge of +2, with one unpaired electron and 96% of the atoms' spin on one Ce, it has 6 Se at 2.96 Å, where Na had 6 Se at 3.00 Å. At a charge of +1, with two unpaired electrons and 74% of the atoms' spin on one Ce, it has 6 Se at 2.98 Å, where Na had 6 Se at 3.00 Å.", "Formation energy, not settled: −1.37 eV with the Fermi level in mid-gap (−3.99 eV at the valence-band top and 0.71 eV or less at the conduction-band bottom), under the conditions of growth that favour the defect most, with chemical potentials, counted from the elements at 0 K, of −0.44 eV for Ce and 0.00 eV for Na, in equilibrium with solid CeDySe₂ from Alexandria. Where the energy is below zero, the defect would form until it had moved the Fermi level.", "At a charge of +1 the defect can capture a hole from the valence-band top, which frees 2.12 eV. Its luminescence isn't settled, since its levels aren't, so these numbers are only for information. The atoms then move, by 1.1 amu^½ Å in mass-weighted distance, and give 0.25 eV to phonons, so the emission peaks at 1.87 eV. Of that relaxation, 0.17 eV is the correction for the cell's size, mostly for the ions' polarisation beyond it. The motion and its forces are only those within the cell. They relax too little within the cell for the phonons' energy to be told from noise, but by a classical estimate the band is 0.27 eV wide at half its height at 300 K. As it came, that energy is 18 meV, for a Huang–Rhys factor of 14.2, which is only for information. The two states' parabolas cross 3.5 eV up, which is the classical barrier to capture without light. Any error in HSE06's gap passes into these energies.", "At a charge of −2 at least one starting structure didn't settle, or rearranged the whole cell, and is left out. Where Ce has a partly filled d or f shell, its levels are less sure, since r²SCAN misplaces such a shell. Spin–orbit coupling is left out, though it is strong in the f shell of Ce."]}, "run_times": {"this_property": ["Our DFT code, r²SCAN single point, 2 runs (4 atoms): 6 s (108 k-points) and 8 s (400 k-points) on 4 vCPUs (AMD EPYC).", "Our DFT code, r²SCAN single point with band energies, 3 runs (4 atoms): from 6 s (108 k-points, bands at 8 k-points) to 7 s (196 k-points, bands at 4 k-points) on 4 vCPUs (AMD EPYC), summing to 20 s.", "Our DFT code, HSE06 single point (4 atoms, 108 k-points): 13 s on 16 vCPUs (AMD EPYC).", "Our DFT code, r²SCAN DFPT Γ-point phonons, permittivity and Born charges with their ground state (4 atoms, 108 k-points, 864-point k-mesh for the field's response in a reduced basis, 1,176-point k-mesh for the sum of the electric susceptibility): 4.5 min on 4 vCPUs (AMD EPYC).", "pydefect, finite-size charge corrections, 29 runs: 2 to 3 s each on 4 vCPUs, summing to 67 s.", "Its runs, timed or not, include those on the perfect crystal, and any on an element, but not those behind its hull of competing phases."]}}